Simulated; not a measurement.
{"formula": "Nb3Br8", "space_group": "R-3m", "property": "the optical frequencies, with the atoms that move in each", "method": {"name": "lattice dynamics at Γ, starting from the crystal as relaxed in HSE06+D3", "program": "our DFT code", "as_run": ["Our DFT code calculated the vibrations at Γ by perturbation theory in HSE06+D3, for the relaxed crystal, in its magnetic order. The force constants come from a coarser k-mesh than usual, on which soft polar vibrations come out too soft."], "in_general": "The harmonic frequencies at the zone centre of the primitive cell are calculated in the ground state's own method and magnetic order, for a metal or an insulator. They leave out the longitudinal shift, anharmonicity and the rest of the zone, so they can't show that a crystal is stable. Against 15 or more crystals' measurements, r²SCAN's and HSE06's highest frequency was typically 2 or 3% off, more if soft. Our DFT code gives the force constants, or VASP the forces on displaced atoms, from which our own scripts take them. The scripts impose the crystal's symmetry and the acoustic sum rule, and find the modes."}, "notes": ["Our DFT code calculated the vibrations at Γ by perturbation theory in HSE06+D3, for the relaxed crystal, in its magnetic order. The force constants come from a coarser k-mesh than usual, on which soft polar vibrations come out too soft."], "caution": "Some of these results are doubtful; see the notes after them.", "structure": {"cell": {"a": 6.989, "c": 38.203}, "sites": [["Nb", "18h", 0.1345, 0.8655, 0.4152], ["Br", "6c", 0, 0, 0.2149], ["Br", "6c", 0, 0, 0.3639], ["Br", "18h", 0.1627, 0.8373, 0.9555], ["Br", "18h", 0.1673, 0.8327, 0.5394]], "relaxed_in": "HSE06+D3", "starting_structure": "a measured one from the Crystallography Open Database"}, "values": {"lowest_optical_vibration_at_Γ_in_cm⁻¹": null, "highest_vibration_at_Γ_without_the_longitudinal_shift_in_cm⁻¹": null}, "notes_on_the_results": {"notes": ["This tool's values are printed only as calculated, and are too unsure to count as results. It has a soft vibration that may be polar, which may need a finer k-mesh than is used for a cell of this size.", "Optical vibrations at Γ in cm⁻¹, each with the element that has the largest share of its kinetic energy: 22 (×2, 67% Br), 50 (67% Br), 74 (×2, 99% Br), 74 (×2, 98% Br), 86 (×2, 92% Br), 91 (73% Br), 96 (72% Br), 96 (×2, 90% Br), 121 (×2, 84% Br), 123 (×2, 85% Br), 124 (98% Br), 125 (97% Br), 131 (99% Br), 134 (100% Br), 139 (×2, 88% Br), 140 (×2, 90% Br), 145 (94% Br), 147 (100% Br), 149 (92% Br), 149 (100% Br), 151 (×2, 94% Br), 152 (×2, 91% Br), 166 (×2, 90% Br), 168 (×2, 87% Br), 178 (96% Br), 180 (96% Br), 181 (×2, 96% Br), 181 (×2, 97% Br), 209 (89% Br), 212 (×2, 59% Nb), 212 (89% Br), 212 (×2, 60% Nb), 228 (73% Nb), 229 (71% Nb), 263 (×2, 79% Nb), 265 (×2, 78% Nb), 292 (×2, 70% Nb), 293 (80% Nb), 294 (×2, 69% Nb), 295 (82% Nb), 318 (64% Nb), 323 (61% Nb). In a polar crystal these are the transverse frequencies.", "Each element's frequency in cm⁻¹, if one of its atoms moved in every primitive cell, all in step, with the other atoms held, as a root mean square over sites and directions: Nb 233 and Br 156. The root mean square of all the frequencies at Γ, with the three acoustic ones as zero, is 180 cm⁻¹."]}, "run_times": {"this_calculation": ["Our DFT code, HSE06+D3 DFPT Γ-point phonons with their ground state (22 atoms, 16 k-points, spin-polarised): 1.8 h on 32 vCPUs (AMD EPYC)."]}}